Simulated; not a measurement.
{"material": "amorphous SiO₂/largely crystalline HfO₂ with an oxide layer of 50% Be and 50% La, at 3.6×10¹⁴ cations/cm²", "family": "thinner and thicker dipole layers between amorphous silica and largely crystalline hafnia", "design": {"dopant": "La", "codopant": "Be", "share": 50, "cations": 4}, "added_cations_1e14_per_cm2": {"Be": 1.81, "La": 1.81}, "method": "Learned potentials made this structure. NEP89 quenched the two films, and PET-MAD relaxed them, and then, with every mass set to 25 u, melted the middle of the stack at 5000 K, held it at 3200 K for 4.5 ps, cooled it to 1400 K in 9 ps and then to 100 K, and relaxed it. r²SCAN at 500 eV (PAW, Γ point, dipole correction) then relaxed it for up to 12 steps, towards 0.12 eV/Å. Atoms tagged 0 stayed where the potentials put them, and those tagged 2 moved as one body. The undoped stacks' and crystalline oxides' values were calculated beforehand in the DFT code, with the same PAW files. A threshold shift is the vacuum step of a blank, which is the same stack with a layer of HfO₂, less this stack's. The blank's layer has as many cations as this one. What HSE06 adds to the blank is taken from a blank with eight. No cell was tested for whether bonds still join the silica to the hafnia.", "check_against_measurements": "At this dose the method failed its check. With La, Al and Y, mean shifts from the blank were 0.165 V off, where predicting no shift gives 0.166, though the three came out in the measured order. From the stack with no layer, which wasn't the check's zero, they were 0.05 V off. The measured values were interpolated or scaled from other doses, and the other elements and quantities are unchecked at this one. No measured shift was compared for Be. Measured with La alone, in other stacks: −55 mV for each 10¹⁴/cm² (Suarez-Segovia et al., IEEE Electron Device Letters), and −0.35 V from a cap of unknown dose (Sato et al., VLSI Symposium 2008).", "limits": "There is no silicon channel, gate metal or fixed charge, and the layer was put at the interface by hand. The potentials have no explicit long-range electrostatics. PET-MAD's energies favour large dipoles more than r²SCAN's do, so it probably exaggerates differences between layers. The slab's free faces can set its gap. The melt's height is fixed by an assumed volume for each oxide, which the added thickness mostly repeats.", "note": "This is one small glass. Its step scatters from glass to glass by 0.6 to 1.2 V, depending on the layer, so only the mean of many is a prediction. A state's shares are as the DFT code divides it among the atoms, and another division would give other shares.", "zero_of_the_shifts": "The blank only adds HfO₂ to HfO₂, which should shift nothing, yet its vacuum step lies 0.21 ± 0.05 V from that of the stack with no layer, for an unknown cause. So the zero of these shifts is unsure by about that much, and those from the blank were mostly more negative than the measured ones.", "threshold_shift_of_all_cells_V": {"mean": -0.301, "standard_error": 0.077, "cells": 127, "mean_from_the_stack_with_no_layer": -0.089}, "r2SCAN": {"vacuum_step_hafnia_less_silica_eV": -1.194, "slab_gap_eV": 4.397, "highest_filled_state_shares": {"Si": 0.0, "O": 0.95, "Hf": 0.03, "La": 0.02, "Be": 0.0}, "lowest_empty_state_shares": {"Si": 0.04, "O": 0.49, "Hf": 0.39, "La": 0.07, "Be": 0.01}, "threshold_shift_V": -0.97, "largest_force_left_eV_per_angstrom": 0.117, "dopants": {"Be": {"effective_coordination_number": 2.99, "oxygen_bond_angstrom": 1.578, "share_of_its_oxygens_on_Si": 0.57, "share_of_its_oxygens_on_Hf": 0.71}, "La": {"effective_coordination_number": 4.75, "oxygen_bond_angstrom": 2.375, "share_of_its_oxygens_on_Si": 0.33, "share_of_its_oxygens_on_Hf": 0.78}}, "Si_O_Si_bridges": 43, "oxygens_on_one_Si": 10, "O_O_bonds": 0}, "structure_from_the_learned_potentials": {"cell_angstrom": [10.5, 10.5, 27.0], "elements": "Si Si O O Si O Si O O O O O Si O O O Si O O O O Si O O Si O O O O O Si O O O O O O Si O O Si O O O Si O O O O O O Si O Si O O O Si O Si Si O Si Si Si Si Si O Si O Si O O O O Hf O Hf O O Hf O O Hf Hf Hf O Hf Hf O Hf O O O O O O O O Hf Hf O O O Hf Hf O Hf O O O O O Hf O O Hf Hf O O O Hf O O O O O Hf O O O Hf Hf O O O O Hf Hf Hf O O O O La Be La O O O O Be O", "tags": "111011001010100101001111001110011000111011100111001000000111101000000110222122221111121121111222212122212212221121122211112111211122212211212121111111111", "positions_angstrom": [[2.026, 6.914, 13.034], [9.704, 3.43, 11.471], [9.812, 7.496, 9.764], [8.092, 8.083, 7.572], [0.035, 2.165, 8.724], [1.152, 7.213, 14.358], [3.524, 4.917, 7.598], [3.116, 3.634, 6.654], [3.194, 0.773, 10.402], [4.098, 6.416, 5.106], [4.273, 3.325, 11.173], [0.769, 2.7, 5.677], [0.43, 8.189, 10.764], [2.774, 8.664, 6.076], [2.64, 6.227, 7.239], [7.694, 1.633, 9.495], [5.498, 5.743, 5.738], [10.448, 2.791, 10.208], [1.29, 6.825, 5.15], [4.812, 10.078, 5.67], [1.463, 9.224, 9.946], [4.596, 4.756, 10.388], [1.349, 7.08, 11.56], [3.906, 8.615, 10.318], [6.309, 0.128, 5.864], [5.06, 5.32, 7.245], [5.764, 8.705, 12.112], [0.396, 4.245, 12.196], [3.5, 4.754, 9.201], [6.863, 2.955, 7.308], [2.055, 2.389, 6.633], [5.138, 2.005, 9.038], [7.818, 8.063, 13.8], [10.346, 6.828, 7.491], [1.585, 2.335, 8.191], [8.13, 5.674, 8.586], [9.92, 0.497, 14.06], [8.673, 0.407, 9.957], [5.549, 0.998, 11.454], [6.619, 6.899, 5.682], [8.874, 0.978, 12.977], [9.944, 0.641, 8.903], [7.428, 6.658, 10.996], [3.594, 10.123, 8.105], [2.75, 7.057, 5.845], [8.529, 4.382, 10.956], [6.129, 4.623, 9.904], [7.88, 9.54, 10.145], [6.418, 1.572, 5.105], [9.166, 7.465, 5.25], [7.36, 0.411, 13.306], [3.431, 10.082, 6.499], [10.021, 4.987, 5.74], [7.791, 7.989, 5.965], [2.642, 0.963, 6.135], [6.151, 4.342, 5.131], [6.517, 0.387, 7.449], [4.465, 7.82, 11.62], [9.936, 8.711, 11.915], [3.002, 9.808, 9.651], [4.538, 1.76, 10.531], [9.66, 3.036, 7.66], [7.555, 5.339, 10.089], [9.029, 7.041, 8.412], [10.364, 6.546, 5.88], [6.956, 3.012, 5.674], [6.589, 1.735, 8.335], [8.534, 3.008, 5.278], [9.867, 3.431, 6.085], [1.846, 2.469, 17.149], [1.452, 4.03, 13.394], [7.341, 9.453, 5.412], [5.997, 7.468, 21.889], [8.39, 9.217, 19.882], [3.19, 0.467, 21.836], [3.065, 1.018, 14.278], [5.668, 2.218, 20.078], [9.806, 0.464, 20.367], [5.997, 0.468, 21.889], [3.14, 9.218, 19.879], [0.512, 7.199, 16.278], [4.159, 0.357, 18.195], [1.346, 5.438, 17.243], [3.7, 2.225, 17.658], [0.4, 3.711, 16.713], [7.141, 9.217, 21.466], [4.553, 7.348, 18.252], [8.071, 2.418, 17.76], [4.555, 7.468, 20.362], [3.822, 5.319, 15.9], [3.792, 8.981, 17.468], [4.262, 4.031, 18.253], [9.499, 5.718, 16.141], [5.668, 5.717, 20.077], [3.139, 2.218, 19.88], [0.748, 0.464, 21.892], [3.139, 5.721, 19.88], [4.567, 6.156, 11.286], [8.438, 3.968, 21.841], [8.315, 5.803, 17.791], [1.893, 5.714, 21.467], [5.997, 3.968, 21.891], [0.418, 9.216, 20.079], [9.195, 2.677, 16.12], [7.142, 5.717, 21.467], [1.892, 2.215, 21.467], [9.75, 7.498, 18.159], [7.142, 2.216, 21.467], [0.747, 3.965, 21.895], [3.188, 3.967, 21.835], [7.395, 9.846, 15.997], [7.38, 7.472, 17.098], [8.389, 2.218, 19.883], [6.25, 0.961, 15.205], [2.244, 7.804, 17.127], [3.189, 7.468, 21.838], [9.805, 7.465, 20.367], [4.556, 3.968, 20.363], [4.867, 8.839, 15.862], [9.628, 4.004, 18.307], [6.412, 5.893, 14.691], [3.277, 5.8, 17.673], [0.417, 5.715, 20.08], [6.411, 1.601, 17.118], [3.427, 7.768, 12.907], [10.158, 9.07, 16.083], [0.417, 2.216, 20.082], [7.934, 8.345, 11.829], [4.168, 1.881, 15.676], [9.197, 0.561, 18.161], [0.749, 7.465, 21.892], [1.894, 9.214, 21.466], [9.805, 3.965, 20.368], [0.587, 4.065, 14.737], [8.438, 7.468, 21.842], [8.438, 0.466, 21.84], [1.794, 10.388, 15.111], [6.575, 7.857, 15.286], [4.557, 0.469, 20.364], [8.677, 9.273, 17.468], [5.667, 9.218, 20.076], [4.836, 0.227, 13.82], [8.389, 5.719, 19.882], [7.242, 4.27, 17.274], [4.731, 4.423, 14.2], [5.818, 10.489, 12.539], [8.285, 4.314, 14.589], [2.437, 2.728, 13.425], [9.274, 0.704, 11.434], [2.477, 5.309, 13.203], [6.539, 2.822, 14.523], [0.243, 10.163, 15.028], [8.998, 2.664, 12.785]]}, "structure_after_r2SCAN": {"cell_angstrom": [10.5, 10.5, 27.0], "elements": "Si Si O O Si O Si O O O O O Si O O O Si O O O O Si O O Si O O O O O Si O O O O O O Si O O Si O O O Si O O O O O O Si O Si O O O Si O Si Si O Si Si Si Si Si O Si O Si O O O O Hf O Hf O O Hf O O Hf Hf Hf O Hf Hf O Hf O O O O O O O O Hf Hf O O O Hf Hf O Hf O O O O O Hf O O Hf Hf O O O Hf O O O O O Hf O O O Hf Hf O O O O Hf Hf Hf O O O O La Be La O O O O Be O", "tags": "111011001010100101001111001110011000111011100111001000000111101000000110222122221111121121111222212122212212221121122211112111211122212211212121111111111", "positions_angstrom": [[2.088, 6.964, 12.906], [9.726, 3.451, 11.391], [9.8, 7.527, 9.76], [8.092, 8.083, 7.572], [0.039, 2.147, 8.695], [1.194, 7.307, 14.189], [3.524, 4.917, 7.598], [3.116, 3.634, 6.654], [3.234, 0.778, 10.416], [4.098, 6.416, 5.106], [4.318, 3.327, 11.155], [0.769, 2.7, 5.677], [0.49, 8.221, 10.693], [2.774, 8.664, 6.076], [2.64, 6.227, 7.239], [7.713, 1.651, 9.468], [5.498, 5.743, 5.738], [10.479, 2.76, 10.177], [1.29, 6.825, 5.15], [4.812, 10.078, 5.67], [1.504, 9.259, 9.88], [4.606, 4.76, 10.362], [1.437, 7.108, 11.422], [3.973, 8.635, 10.282], [6.309, 0.128, 5.864], [5.06, 5.32, 7.245], [5.85, 8.71, 12.086], [0.376, 4.378, 12.039], [3.485, 4.761, 9.203], [6.863, 2.955, 7.308], [2.055, 2.389, 6.633], [5.119, 2.043, 8.976], [7.981, 8.205, 13.694], [10.346, 6.828, 7.491], [1.585, 2.335, 8.191], [8.13, 5.674, 8.586], [10.045, 0.558, 13.934], [8.682, 0.411, 9.892], [5.671, 0.988, 11.282], [6.619, 6.899, 5.682], [8.949, 1.006, 12.894], [9.944, 0.626, 8.829], [7.463, 6.63, 11.008], [3.594, 10.123, 8.105], [2.75, 7.057, 5.845], [8.494, 4.332, 10.901], [6.124, 4.627, 9.849], [7.893, 9.54, 10.058], [6.418, 1.572, 5.105], [9.166, 7.465, 5.25], [7.412, 0.504, 13.215], [3.431, 10.082, 6.499], [10.021, 4.987, 5.74], [7.791, 7.989, 5.965], [2.642, 0.963, 6.135], [6.151, 4.342, 5.131], [6.517, 0.387, 7.449], [4.549, 7.843, 11.576], [10.041, 8.754, 11.867], [3.047, 9.823, 9.641], [4.578, 1.774, 10.484], [9.66, 3.036, 7.66], [7.546, 5.331, 10.068], [9.029, 7.041, 8.412], [10.364, 6.546, 5.88], [6.956, 3.012, 5.674], [6.589, 1.735, 8.335], [8.534, 3.008, 5.278], [9.867, 3.431, 6.085], [1.933, 2.636, 16.897], [1.462, 4.109, 13.204], [7.341, 9.453, 5.412], [6.032, 7.669, 21.632], [8.424, 9.418, 19.625], [3.225, 0.668, 21.58], [3.088, 1.114, 14.091], [5.703, 2.419, 19.822], [9.841, 0.665, 20.111], [6.032, 0.669, 21.633], [3.175, 9.42, 19.623], [0.538, 7.336, 16.1], [4.2, 0.55, 17.949], [1.391, 5.581, 17.034], [3.791, 2.422, 17.415], [0.464, 3.854, 16.509], [7.176, 9.418, 21.21], [4.581, 7.575, 17.996], [8.119, 2.588, 17.513], [4.59, 7.669, 20.106], [3.855, 5.546, 15.654], [3.777, 9.193, 17.204], [4.32, 4.238, 18.001], [9.544, 5.871, 15.914], [5.703, 5.918, 19.82], [3.174, 2.42, 19.624], [0.783, 0.665, 21.636], [3.174, 5.922, 19.624], [4.626, 6.17, 11.255], [8.473, 4.17, 21.585], [8.341, 5.975, 17.542], [1.928, 5.916, 21.211], [6.032, 4.17, 21.634], [0.453, 9.417, 19.823], [9.262, 2.804, 15.897], [7.177, 5.918, 21.211], [1.928, 2.416, 21.211], [9.769, 7.652, 17.932], [7.177, 2.418, 21.211], [0.782, 4.167, 21.639], [3.223, 4.168, 21.579], [7.404, 10.036, 15.831], [7.406, 7.631, 16.845], [8.424, 2.42, 19.626], [6.251, 1.13, 15.012], [2.268, 7.945, 16.921], [3.224, 7.669, 21.582], [9.84, 7.666, 20.111], [4.591, 4.17, 20.107], [4.9, 9.043, 15.64], [9.648, 4.179, 18.061], [6.45, 6.068, 14.439], [3.319, 6.008, 17.43], [0.452, 5.917, 19.824], [6.407, 1.838, 16.909], [3.492, 7.811, 12.838], [10.217, 9.217, 15.918], [0.452, 2.417, 19.826], [8.051, 8.36, 11.724], [4.202, 2.076, 15.413], [9.235, 0.747, 17.916], [0.784, 7.666, 21.636], [1.929, 9.415, 21.21], [9.84, 4.166, 20.112], [0.63, 4.215, 14.556], [8.473, 7.669, 21.585], [8.473, 0.667, 21.583], [1.927, 10.454, 15.045], [6.597, 8.017, 15.054], [4.592, 0.67, 20.108], [8.702, 9.452, 17.247], [5.702, 9.419, 19.82], [4.856, 0.35, 13.616], [8.424, 5.921, 19.626], [7.316, 4.446, 16.936], [4.789, 4.566, 13.994], [5.899, 10.546, 12.429], [8.338, 4.462, 14.399], [2.367, 2.764, 13.208], [9.303, 0.678, 11.357], [2.517, 5.357, 13.029], [6.575, 2.969, 14.292], [0.364, 10.263, 14.92], [9.092, 2.676, 12.709]]}, "run_times": ["melt and quench of 2 cells with the learned potential PET-MAD, 64 runs (153 atoms): 1,815 to 4,744 s each on 4 vCPUs (AMD EPYC, Intel Xeon).", "r²SCAN relaxation, 127 runs (153 atoms): 96 to 649 s each on 16 vCPUs (AMD EPYC, Intel Xeon).", "HSE06 single point, 4 runs (153 atoms): 370 to 755 s each on 16 vCPUs (AMD EPYC, Intel Xeon)."]}